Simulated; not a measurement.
{"defect": "Al in place of Hf", "place": "9.3 Å from the electrode's outer plane at interface 2, in the amorphous HfO₂", "stack": "amorphous HfO₂ between W(110) electrodes with 6.2 more O per nm²", "series": ["Al in place of the oxide's cation, in a stack of amorphous HfO₂ between W(110) electrodes with 6.2 more O per nm², by its depth", "Impurities in place of the oxide's cation in the middle of the oxide, in a stack of amorphous HfO₂ between W(110) electrodes with 6.2 more O per nm², by the element", "Al in place of the oxide's cation in the middle of the oxide, for amorphous HfO₂ between electrodes, by the electrode"], "model": "The clean cell has 250 atoms and an area of 114 Å², with sides of 10.4 and 11.0 Å. It repeats the electrode and the oxide with no vacuum, so it's a shorted capacitor with two interfaces, whose outer planes of metal are 19.9 Å apart. The electrode is 5 atomic planes of bcc W(110). It has r²SCAN's lattice. The oxide has 7 O atoms beyond its formula for each interface. So thin a glass lies partly in layers along the electrodes. The learned potential PET-MAD melted the oxide and cooled it over 19 ps to its bulk's density, with springs that kept the electrode whole and the layers from mixing. r²SCAN took the lowest of 3 such stacks, tried 28 local disturbances on it (none of the last round lowered it by over 0.06 eV), and relaxed its atoms and period. It is one model, and a real interface has many structures. A barrier comes from a straight line through the oxide's inner potentials, extended towards the metal, though in a glass they can bend. ", "method": "Plane-wave PAW DFT, with waves that fade out about a cutoff of 510 eV and end at 561, a shifted 2×2×1 k-mesh and 0.2 eV of Gaussian smearing, extrapolated to none. The meta-GGA r²SCAN and the screened hybrid HSE06 each relaxed all the atoms, and the meta-GGA LAK is a single point on r²SCAN's structures. Each functional's last run had a search for lower electronic states, and a free spin unless a note says otherwise. A hybrid gives the oxide the widest gap of these, and is the least suited to the metal. The learned potential PET-MAD relaxed 17 starts at this site. r²SCAN relaxed 4 of the resulting forms, and then the lowest with its ions moved as for a higher and a lower charge. HSE06 began from r²SCAN's lowest, from any near rival of another charge, and with those moves if a level lay near the Fermi level. Before r²SCAN's lowest form was chosen, another learned potential relaxed 64 distortions of the best so far, and r²SCAN relaxed 1 of the new forms that it gave. The lattice is the clean stack's. Every formation energy includes r²SCAN's step to a 4×4×1 mesh, which is −0.01 eV. The oxide's band edges are its bulk's in the same functional, lined up by the potential at its inner atoms. A glass's lie in the tails of its bands. The cell is neutral, so any charge on the defect comes from the electrodes, whose Fermi level sets it. Every value is for this cell's 8.8 × 10¹³ defects per cm², with no correction to a lone defect. Inside the oxide that density favours smaller charges, lowers a positive defect's levels and raises a negative one's. No value has vibrations or temperature.", "known_errors": "Against 10 measured barriers for electrons, in stacks with stoichiometric interfaces, HSE06 was 1.34 eV off on average (42% of their size), mostly too low. That failed our check, as it did no better between like cases than predicting no change. Against 8 measured barriers for electrons, in stacks with oxidised interfaces, HSE06 was 0.80 eV off on average (25% of their size), mostly too low. That failed our check, as it did no better between like cases than predicting no change. A defect's shift of the barrier had the measured sign in 9 of 9 cases in HSE06, as a median over sites, though 7 of those medians were under 0.1 eV. No formation energy or size of a shift was checked. Where this model's barriers differ from a real gate's, a defect inside the oxide can take another charge there, and its energy differs by about its charge times that. In r²SCAN, doubling the cell's area (at one k-point) lowered the formation energies of charged defects inside the oxide by 0.07 to 0.21 eV in HfO₂ (four cases, averaging 3.5% of their mean size) and by 0.4 to 0.5 eV in SiO₂ (three, 23%). It moved two in amorphous Al₂O₃ by −0.1 and +0.7 eV, the second of which had rebuilt the small cell's glass, and two at an interface by up to 0.06 eV. A harder search, from other random starts, agreed within 0.02 eV in 22 of 23 sampled cases, and lowered one O vacancy in a glass by 1.4 eV (23%). Both used only PET-MAD. Further starts from another learned potential lowered 5 of 50 cases by over 0.1 eV, by a median of 0.4 eV (19%) and up to 4.8, and the method says whether this case had those. No search annealed, so a lower form can still be missed, above all in a glass.", "conventions": "A formation energy exchanges atoms with fcc Al and hcp Hf. A solid element has its r²SCAN structure and no spin, and a hybrid's energy for a metal is a doubtful zero. Edges and peaks count from the Fermi level, and the near atoms' places from the defect, with z rising through the oxide from interface 1 to 2. The barrier runs from the Fermi level to the oxide's conduction edge, and HSE06's is for its own relaxed stack. The bands' shift fades towards a far electrode because the two are shorted. A peak is one in the density of Kohn–Sham states on the oxide's atoms near the defect, between −5 and +2.8 eV, and isn't a charge transition level. An orbital of both spins that lay wholly on those atoms would count as two states. The defect's charge state counts from the clean site, and is inferred from the count of electrons, the spin and the electrode's gain of Bader electrons, where those agree. Other charge states are given if they were found within 0.7 eV in r²SCAN, or 0.35 in HSE06. The electrode's gain is a tenth to four fifths of the charge, since the oxide's polarisation offsets part of it, and its outer layer can take part.", "the_site_in_the_clean_stack_in_r²SCAN": [{"atom": "Hf126", "bonds_angstrom": ["O 1.98", "O 2.04", "O 2.08", "O 2.10", "O 2.16", "O 2.29", "O 2.56"], "bader_charge": 2.65}], "formation_energy_eV": {"HSE06": 0.47, "LAK": 0.41, "r²SCAN": 0.49}, "inferred_charge_state": {"HSE06": "−1", "LAK": "−1", "r²SCAN": "−1"}, "agreement_of_the_functionals": {"formation_energy": "the same sign in all, with a spread of 0.08 eV, or 18% of its mean size"}, "relaxed_structure": {"HSE06": {"bonds_angstrom": {"Al251": {"O90": 1.77, "O166": 1.78, "O150": 1.79, "O133": 1.84}}, "new_bonds_between_host_atoms_angstrom": {"O195–Hf203": 2.64}, "largest_move_of_a_host_atom_angstrom": {"within 5 Å": 0.49, "beyond": 0.19}, "near_atoms_angstrom": {"Al251": [0.0, 0.0, 0.0], "O90": [-1.13, -0.62, 1.21], "O166": [0.37, -1.62, -0.64], "O150": [1.52, 0.91, 0.29], "O133": [-0.68, 1.29, -1.13], "O102": [-0.36, 1.63, 2.28], "O195": [-2.52, -1.13], "O106": [-2.81, 1.31, 0.1], "Hf153": [1.21, 2.49, -1.46], "Hf174": [-2.8, -0.2], "Hf227": [-2.55, 0.7, -2.09], "Hf205": [1.65, 1.46, 2.59], "O99": [0.2, 3.42, 0.07], "Hf118": [-3.36, -0.44, 0.81], "Hf147": [-1.18, -0.05, 3.29], "Hf211": [-1.8, 3.03, -0.24], "Hf156": [2.24, -2.49, -1.12]}}, "r²SCAN": {"bonds_angstrom": {"Al251": {"O90": 1.78, "O150": 1.79, "O166": 1.79, "O133": 1.84}}, "new_bonds_between_host_atoms_angstrom": {"Hf122–O142": 2.4, "O195–Hf203": 2.6}, "largest_move_of_a_host_atom_angstrom": {"within 5 Å": 0.49, "beyond": 0.21}}}, "other_minima_without_the_electronic_search": {"r²SCAN": [{"eV_higher": 0.85, "bonded_to": "four O"}]}, "electrons": {"HSE06": {"oxide_edges_nearest_the_defect_in_the_clean_stack_eV": {"valence": -4.17}, "those_edges_as_the_layer_of_defects_shifts_them_eV": {"valence": -3.93, "conduction": 1.62}, "peaks_that_it_adds_in_that_gap": "none found", "bader_electrons_gained_by_the_electrode": -0.38, "bader_charges": {"Al251": 2.56, "O90": -1.52, "O166": -1.52, "O150": -1.54, "O133": -1.51}, "their_changes_from_the_clean_stack": {"O90": -0.17, "O166": -0.14, "O150": -0.14, "O133": -0.13}, "spin_on_the_near_atoms_muB": 0.0, "shift_of_the_oxide's_bands_eV_by_distance_from_that_interface": {"4 Å": 0.11, "6 Å": 0.22, "10 Å": 0.19, "13 Å": 0.14, "16 Å": 0.09}}, "LAK": {"oxide_edges_nearest_the_defect_in_the_clean_stack_eV": {"valence": -3.52}, "those_edges_as_the_layer_of_defects_shifts_them_eV": {"valence": -3.27, "conduction": 1.32}, "peaks_that_it_adds_in_that_gap": "none found", "bader_electrons_gained_by_the_electrode": -0.4, "bader_charges": {"Al251": 2.58, "O90": -1.53, "O150": -1.54, "O166": -1.52, "O133": -1.52}, "their_changes_from_the_clean_stack": {"O90": -0.17, "O150": -0.14, "O166": -0.14, "O133": -0.13}, "spin_on_the_near_atoms_muB": 0.0, "shift_of_the_oxide's_bands_eV_by_distance_from_that_interface": {"4 Å": 0.1, "6 Å": 0.22, "10 Å": 0.23, "13 Å": 0.19, "16 Å": 0.1}}, "r²SCAN": {"oxide_edges_nearest_the_defect_in_the_clean_stack_eV": {"valence": -3.41}, "those_edges_as_the_layer_of_defects_shifts_them_eV": {"valence": -3.17, "conduction": 1.28}, "peaks_that_it_adds_in_that_gap": "none found", "bader_electrons_gained_by_the_electrode": -0.37, "bader_charges": {"Al251": 2.57, "O90": -1.51, "O150": -1.53, "O166": -1.5, "O133": -1.5}, "their_changes_from_the_clean_stack": {"O90": -0.18, "O150": -0.15, "O166": -0.15, "O133": -0.14}, "spin_on_the_near_atoms_muB": 0.0, "shift_of_the_oxide's_bands_eV_by_distance_from_that_interface": {"4 Å": 0.1, "6 Å": 0.22, "10 Å": 0.22, "13 Å": 0.18, "16 Å": 0.1}}}, "run_times": ["search of the defect's forms with the learned potential PET-MAD (250 atoms): 193 s on 16 vCPUs (Intel Xeon).", "relaxation with r²SCAN (250 atoms): 175 s on 16 vCPUs (AMD EPYC).", "single point with r²SCAN, 3 runs (250 atoms): 482 to 1,099 s each on 32 vCPUs (AMD EPYC, Intel Xeon).", "relaxation with r²SCAN, 7 runs (250 atoms): 512 to 1,677 s each on 32 vCPUs (AMD EPYC, AMD EPYC 9755, Intel Xeon).", "relaxations with a learned potential, and not DFT (250 atoms): 18 s on one shared H100.", "single point with r²SCAN (250 atoms): 66 s on one H100.", "single point with HSE06, 2 runs (250 atoms): 222 to 255 s each on one H100.", "relaxation with HSE06 (250 atoms): 52 s on one H200.", "single point with HSE06 (250 atoms): 226 s on one H200.", "relaxation with HSE06 (250 atoms): 72 s on one H100.", "single point with LAK, 2 runs (250 atoms): 974 to 2,808 s each on 32 vCPUs (AMD EPYC, Intel Xeon)."]}